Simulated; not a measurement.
{"formula": "CsHgScSe3", "space_group": "Cmcm", "property": "relaxed structure and formation energy", "method": {"name": "r²SCAN+rVV10", "program": "dft"}, "notes": ["A learned potential took the relaxation's first steps, and DFT finished it. No distortion of lower symmetry was looked for, except any that an order of spins or orbitals brings, so the crystal may be unstable against one.", "The values with spin–orbit coupling rest on a further run, with no atom moved. All the others leave it out.", "The hull is built from a list of measured and predicted phases of these elements, in the same method. Most of those were relaxed by a learned potential and then loosely by DFT, which in a few left the potential's cell as it was.", "In our tests the cohesive energies of 22 transition metals missed by 0.4 eV per atom on average, and a compound carries its elements' errors in proportion.", "A label such as Se1 counts that element's sites, in the structure's order.", "Our list of phases has no other structure of this formula, so none was compared.", "The gap in r²SCAN+rVV10 is typically 20 to 30% too narrow, by our tests."], "values": {"formation_energy_eV_per_atom": -1.322, "energy_above_hull_meV_per_atom": 40, "cohesive_energy_eV_per_atom": 3.63, "band_gap_eV": 1.74, "gap_is_direct": true, "least_direct_gap_eV": 1.74, "density_g_per_cm3": 5.86, "volume_Å3_per_atom": 29.06, "magnetic_order": "none", "formation_energy_with_spin_orbit_eV_per_atom": -1.33, "band_gap_with_spin_orbit_eV": 1.67, "least_direct_gap_with_spin_orbit_eV": 1.67, "dimensions_of_bonding": 3, "is_polar": false, "nearest_neighbours_Å": {"Hg–Se": 2.57, "Sc–Se": 2.77, "Cs–Se": 3.6}, "neighbours": {"Cs": "8 Se (2 at 3.60, 2 at 3.65 and 4 at 3.82 Å) and 2 Hg at 3.82 Å", "Hg": "4 Se (2 at 2.57 and 2 at 2.69 Å) [HgSe₄ tetrahedron, angles 98 to 133°]", "Sc": "6 Se (4 at 2.77 and 2 at 2.84 Å) [ScSe₆ octahedron, angles 84 to 96°]", "Se1": "2 Hg at 2.69 Å, 2 Sc at 2.84 Å and 2 Cs at 3.60 Å", "Se2": "1 Hg at 2.57 Å, 2 Sc at 2.77 Å and 3 Cs (1 at 3.65 and 2 at 3.82 Å)"}, "shortest_distances_of_other_pairs_Å": {"Hg–Sc": 3.47}, "lowest_mixture_of_other_formulas": [{"formula": "Cs2Hg3Se4", "space_group": "Ibam", "share_of_atoms": 0.5, "formation_energy_eV_per_atom": -0.754, "structure_is_from": "the Materials Project"}, {"formula": "CsSc3Se5", "space_group": "Pnma", "share_of_atoms": 0.5, "formation_energy_eV_per_atom": -1.97, "structure_is_by_analogy": true}], "energy_above_that_mixture_meV_per_atom": 40}, "structure": {"cell": {"a": 4.077, "b": 15.929, "c": 10.739}, "sites": [["Cs", "4c", 0, 0.2551, 0.25], ["Hg", "4c", 0, 0.5521, 0.25], ["Sc", "4a", 0, 0, 0], ["Se", "4c", 0, 0.9417, 0.25], ["Se", "8f", 0, 0.3838, 0.5308]], "relaxed_in": "r²SCAN+rVV10", "before_relaxation": {"source": "a calculated one from the Alexandria database", "space_group": "Cmcm", "cell": {"a": 4.143, "b": 16.39, "c": 10.855}, "sites": [["Cs", "4c", 0, 0.2541, 0.25], ["Hg", "4c", 0, 0.5487, 0.25], ["Sc", "4a", 0, 0, 0], ["Se", "4c", 0, 0.9408, 0.25], ["Se", "8f", 0, 0.387, 0.5307]]}}, "notes_on_the_results": {"notes": ["Through its 4 Se, Hg shares edges with 4 Sc, and corners with 2 Hg (Hg–Se–Hg 98°). Through its 6 Se, Sc shares edges with 4 Hg and 2 Sc, and corners with 2 Sc (Sc–Se–Sc 142°). That count leaves out Cs.", "The formation energy is relative to bcc Cs, solid Hg, hcp Sc (ferromagnetic in r²SCAN+rVV10, unlike the real metal; the moments lower that metal by about 40 meV per Sc atom) and trigonal Se.", "No moments survive from a start with parallel spins.", "The band gap is direct, at Γ."], "on_the_method": {"known_error": "On compounds with a large volume per atom in our tests, it missed measured formation enthalpies by 0.06 eV per atom and volumes by 1.7% on average. Its competing phases and elements may have used any of our builds. Put on one zero, their energies agreed within 0.13 meV per atom in nine of ten, but about one magnetic run in fifty ended in another state."}}, "run_times": {"relaxation_and_ground_state": ["The learned potential PET-MAD, first guess at the structure, which DFT may not use (12 atoms): 12 s on 4 vCPUs (Intel Xeon).", "r²SCAN+rVV10 single point, 3 runs (12 atoms): from 15 s (20 k-points) to 31 s (120 k-points) on 4 vCPUs (Intel Xeon), summing to 75 s.", "r²SCAN+rVV10 relaxation (12 atoms, 48 k-points, 7 steps): 25 s on 16 vCPUs (Intel Xeon).", "r²SCAN+rVV10 single point with band energies (12 atoms, 48 k-points, bands at 49 k-points): 21 s on 16 vCPUs (Intel Xeon).", "r²SCAN+rVV10 single point with band energies (12 atoms, 48 k-points, bands at 8 k-points): 22 s on 4 vCPUs (Intel Xeon).", "r²SCAN+rVV10+SOC single point with band energies (12 atoms, 20 k-points, bands at 8 k-points): 17 s on 16 vCPUs (Intel Xeon).", "Together these used 24 vCPU-minutes."]}}